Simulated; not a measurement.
{"formula": "TiNi5", "space_group": "Cmmm", "property": "relaxed structure and formation energy", "method": {"name": "r²SCAN", "program": "dft", "known_error": "On magnetic metals in our tests, it missed measured formation enthalpies by 0.08 eV per atom and volumes by 2% on average. Its competing phases and elements may have used any of our builds. Put on one zero, their energies agreed within 0.13 meV per atom in nine of ten, but about one magnetic run in fifty ended in another state."}, "notes": ["A learned potential took the relaxation's first steps, and DFT finished it. No distortion of lower symmetry was looked for, except any that an order of spins or orbitals brings, so the crystal may be unstable against one.", "The hull is built from a list of measured and predicted phases of these elements, in the same method. Most of those were relaxed by a learned potential and then loosely by DFT, which in a few left the potential's cell as it was.", "In our tests the cohesive energies of 22 transition metals missed by 0.4 eV per atom on average, and a compound carries its elements' errors in proportion.", "The states at the Fermi level are averaged over about 0.1 eV.", "A label such as Ni1 counts that element's sites, in the structure's order.", "The formation energy is relative to ω-Ti (lower in r²SCAN than its usual form) and ferromagnetic fcc Ni."], "caution": "Some of these results are doubtful; see the notes after them.", "structure": {"cell": {"a": 3.53, "b": 10.608, "c": 3.562}, "sites": [["Ti", "2a", 0, 0, 0], ["Ni", "2c", 0.5, 0, 0.5], ["Ni", "4i", 0, 0.3336, 0], ["Ni", "4j", 0, 0.1706, 0.5]], "relaxed_in": "r²SCAN", "before_relaxation": {"source": "a calculated one from the Alexandria database", "space_group": "Cmmm", "cell": {"a": 3.58, "b": 10.68, "c": 3.596}, "sites": [["Ti", "2a", 0, 0, 0], ["Ni", "2c", 0.5, 0, 0.5], ["Ni", "4i", 0, 0.3334, 0], ["Ni", "4j", 0, 0.1699, 0.5]]}}, "values": {"formation_energy_eV_per_atom": -0.263, "energy_above_hull_meV_per_atom": 47, "cohesive_energy_eV_per_atom": 4.92, "band_gap_eV": 0.0, "states_at_fermi_level_per_eV_per_atom": 1.0, "unenhanced_sommerfeld_coefficient_mJ_per_K2_per_mol_of_atoms": 2.36, "density_g_per_cm3": 8.5, "volume_Å3_per_atom": 11.11, "magnetic_order": "ferromagnetic", "kind_of_order_is_decided_in_this_method": true, "net_moment_μB_per_formula_unit": 1.34, "dimensions_of_bonding": 3, "is_polar": false, "nearest_neighbours_Å": {"Ni–Ni": 2.44, "Ti–Ni": 2.5}, "neighbours": {"Ti": "12 Ni (4 at 2.50, 4 at 2.51 and 4 at 2.54 Å) [cuboctahedron]", "Ni1": "4 Ti at 2.51 Å and 8 Ni (4 at 2.51 and 4 at 2.53 Å) [cuboctahedron]", "Ni2": "10 Ni (2 at 2.48, 2 at 2.50 and 6 at 2.51 Å) and 2 Ti at 2.50 Å [cuboctahedron]", "Ni3": "10 Ni at 2.44 to 2.53 Å and 2 Ti at 2.54 Å [cuboctahedron]"}, "shortest_distances_of_other_pairs_Å": {"Ti–Ti": 3.53}, "lowest_mixture_of_other_formulas": [{"formula": "TiNi3", "space_group": "P6_3/mmc", "share_of_atoms": 0.667, "formation_energy_eV_per_atom": -0.465, "structure_is_from": "the Materials Project"}, {"formula": "Ni", "share_of_atoms": 0.333}], "energy_above_that_mixture_meV_per_atom": 47}, "notes_on_the_results": {"notes": ["Learned potentials relaxed some other structures of this formula and put them higher, and DFT didn't calculate them. The nearest is in space group F-43m, and is estimated to lie about 65 meV per atom higher.", "The relaxed crystal is itself among the listed phases, one from Alexandria.", "DFT often gives a metal weak moments that the real one lacks, so this one's may not be real."]}, "run_times": {"relaxation_and_ground_state": ["The learned potential PET-OMat, first guess at the structure, which DFT may not use (6 atoms): 7 s on 4 vCPUs (Intel Xeon).", "r²SCAN single point, 25 runs: from 6 s (6 atoms, 480 k-points, light settings) to 99 s (12 atoms, 240 k-points, spin-polarised, light settings) on 4 vCPUs, summing to 16 min.", "r²SCAN single point (12 atoms, 240 k-points, spin-polarised, light settings): 14 s on 16 vCPUs (AMD EPYC).", "r²SCAN relaxation (6 atoms, 576 k-points, spin-polarised, 5 steps): 12 s on 16 vCPUs (Intel Xeon).", "r²SCAN relaxation (6 atoms, 576 k-points, 7 steps): 26 s on 4 vCPUs (Intel Xeon).", "r²SCAN single point, 11 runs (12 atoms, spin-polarised, light settings): from 33 s (240 k-points) to 1.9 min (300 k-points) on 16 vCPUs, summing to 11 min.", "r²SCAN single point with band energies (6 atoms, 1,344 k-points, bands at 532 k-points, spin-polarised): 13 s on 16 vCPUs (AMD EPYC).", "Together these used 4.2 vCPU-hours."]}}